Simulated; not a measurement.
{"formula": "Na3SbO3", "space_group": "I-43m", "property": "point defect", "of": {"defect": "Na on Sb's site"}, "method": {"name": "DD-RSH-CAM supercell at one k-point, with the atoms held where r²SCAN left them after a search in PBEsol, and corrected for its size", "program": "VASP 6.6.1, with our DFT code for the band gap and the permittivities, and pydefect 0.10.1 for the correction"}, "notes": ["The remaining notes are on the crystal's structure and ground state.", "The gap in r²SCAN is typically 20 to 30% too narrow, by our tests."], "caution": "Some of these results are doubtful; see the notes after them.", "structure": {"cell": {"a": 9.465}, "sites": [["Na", "24g", 0.1216, 0.1216, 0.3972], ["Sb", "8c", 0.3547, 0.3547, 0.3547], ["O", "24g", 0.1304, 0.1304, 0.6486]], "relaxed_in": "r²SCAN", "starting_structure": "a calculated one from the Materials Project"}, "values": {"stable_charges": null, "transition_levels": null}, "ground_state": {"method": "r²SCAN", "program": "our DFT code", "energy_above_hull_meV_per_atom": 0, "magnetic_order": "none"}, "notes_on_the_results": {"notes": ["Charges from +2 to −2 were calculated, in a supercell of 56 atoms whose images lie 9.5 Å apart. There, at one mean-value k-point, away from Γ, VASP relaxed 17 defect structures with PBEsol, and then, with r²SCAN, the best at each charge that the defect held. A relaxation stops, often at its first step in the second functional, once it is predicted to gain under 4 meV more in the first or 8 meV in the second, and that gain is counted. One that runs out of steps may have up to 50 meV left. The size correction (after Kumagai and Oba) uses a static permittivity of 6.5.", "VASP then ran DD-RSH-CAM on five of the defect's structures and on the perfect cell, with the atoms held. Those are the states that were stable in r²SCAN or might become so, and the hybrid hasn't tested any other charge. The valence-band top is the perfect cell's highest level, moved by r²SCAN's step from its k-point to the true top, and the gap of 5.5 eV is DD-RSH-CAM's by our DFT code. These values leave out spin–orbit coupling, which narrows the ground state's gap by 0.05 eV. DD-RSH-CAM's share of exact exchange falls from 100% at short range to 31% at long range, which is the inverse of the crystal's electronic permittivity, and is half way between at 0.4 Å.", "Its levels in DD-RSH-CAM aren't settled, since not every run finished soundly.", "Counting from the valence-band top, the study from r²SCAN's energies, in HSE06's gap of 4.1 eV, has (+1/0) at 0.51 eV; (0/−1) at 1.30 eV; (−1/−2) at 2.19 eV. That puts (+1/0) 3.58 eV, (0/−1) 2.78 eV and (−1/−2) 1.89 eV below HSE06's conduction-band bottom. Not all of that study's levels are settled.", "These further numbers aren't settled. By DD-RSH-CAM's own states, at +1, 0, −1 and −2, (+1/0) lies 1.45 eV above the valence-band top, (0/−1) lies 2.55 eV below the conduction-band bottom and (−1/−2) lies 2.50 eV below the conduction-band bottom."], "on_the_method": {"known_error": "This sort of defect wasn't checked systematically, but donors' levels deeper than 0.1 eV were 0.4 eV from measured ones on average, and anion vacancies' 0.2 eV."}}, "run_times": {"this_property": ["Our DFT code, r²SCAN DFPT permittivity and Born charges with their ground state (28 atoms, 3×3×3 k-mesh, further k-points of its own for the field's response): 16 s on 16 vCPUs (AMD EPYC).", "Our DFT code, RPA@r²SCAN dielectric matrix at one q-point with its ground state (28 atoms, 1 k-point, 1,769 empty bands, 150 eV screening cutoff): 62 s on 16 vCPUs (Intel Xeon).", "Our DFT code, DD-RSH-CAM single point (28 atoms, 3×3×3 k-mesh): 59 s on 16 vCPUs (Intel Xeon).", "Our DFT code, DD-RSH-CAM's screened stand-in single point with band energies (28 atoms, 3×3×3 k-mesh, bands at 2 k-points): 60 s on 16 vCPUs (AMD EPYC).", "Our DFT code, HSE06 single point with band energies (28 atoms, 3×3×3 k-mesh, bands at 2 k-points): 69 s on 16 vCPUs (AMD EPYC).", "Our DFT code, r²SCAN single point with band energies (28 atoms, 4×4×4 k-mesh, bands at 4 k-points): 17 s on 4 vCPUs (AMD EPYC).", "Our DFT code, r²SCAN DFPT Γ-point phonons, permittivity and Born charges with their ground state (28 atoms, 3×3×3 k-mesh, further k-points of its own for the field's response): 50 s on 16 vCPUs (AMD EPYC).", "pydefect, finite-size charge corrections, 19 runs: 2 to 3 s each on 4 vCPUs, summing to 45 s.", "Its runs, timed or not, include those on the perfect crystal, and the semilocal search for the defect's structures."]}}